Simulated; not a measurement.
{"formula": "PdP2S6", "space_group": "C2", "property": "band gap under pressure", "method": {"name": "r²SCAN+rVV10, from cells of slightly less and more volume with the shape and atoms relaxed, at 0 K", "program": "dft", "known_error": "In our tests of r²SCAN on nine mostly stiff crystals without moments, the gap's dE/d ln V was on average 1.0 eV from the measured one and its dE/dP 7 meV per GPa, though a soft crystal's error per GPa can be many times that."}, "notes": ["Its molecules, chains or layers are only weakly bound to one another, so the modulus, and any slope per GPa, is rough."], "caution": "Some of these results are doubtful; see the notes after them.", "structure": {"cell": {"a": 5.796, "b": 10.041, "c": 6.71, "beta": 106.09}, "sites": [["Pd", "2a", 0, 0, 0], ["P", "4c", 0.0541, 0.6668, 0.1678], ["S", "4c", 0.2357, 0.8402, 0.2465], ["S", "4c", 0.2389, 0.1591, 0.244], ["S", "4c", 0.2406, 0.0012, 0.7556]], "relaxed_in": "r²SCAN+rVV10", "starting_structure": "a calculated one from the Alexandria database"}, "values": {"gap_slope_with_pressure_meV_per_GPa": -30.8, "gap_slope_with_log_volume_eV": 0.76, "least_direct_gap_slope_with_log_volume_eV": 0.31, "hydrostatic_bulk_modulus_GPa": 24.8}, "ground_state": {"method": "r²SCAN+rVV10", "program": "dft", "energy_above_hull_meV_per_atom": 48, "band_gap_eV": 0.71, "magnetic_order": "none"}, "notes_on_the_results": {"notes": ["With 2% less and more volume (steps of 0.02 in ln V), and the shape and atoms relaxed, the pressure changes by +0.55 and −0.45 GPa, which is a bulk modulus of 24.8 GPa. Each 1% of volume changes a by 0.17%, b by 0.16% and c by 0.63%, and the angles too.", "The r²SCAN+rVV10 gap changes by −15 meV when squeezed and by +16 meV when stretched, so dE/d ln V is 0.76 eV and dE/dP is −30.8 meV per GPa.", "The least direct gap changes by −5 meV when squeezed and by +7 meV when stretched, so its dE/d ln V is 0.31 eV and its dE/dP is −12.3 meV per GPa.", "A slope of under 1 eV in the volume is within the method's error, so even its sign is unsure.", "The remaining notes are on the crystal's structure and ground state.", "At its size, the gap in r²SCAN+rVV10 is typically 20 to 40% too narrow, by our tests, and can be under half the real one."]}, "run_times": {"this_property": ["r²SCAN+rVV10 relaxation in a fixed cell, 9 runs (9 atoms, 245 k-points): from 8 s (3 steps) to 25 s (4 steps) on 16 vCPUs, summing to 2.2 min.", "r²SCAN+rVV10 single point with band energies, 3 runs (9 atoms, bands at 63 k-points): from 6 s (120 k-points) to 14 s (108 k-points) on 16 vCPUs, summing to 31 s.", "Together these used 43 vCPU-minutes."]}}